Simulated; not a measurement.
{"formula": "Sc5Ge3", "space_group": "P6_3/mcm", "property": "surface energy and work function", "of": {"face": "(1 0 -1 0)", "terminations": ["ScGe, with Sc at 1.66 Å beneath it as cut", "Sc, with Sc at 0.63 Å and Ge at 1.04 Å beneath it as cut"]}, "method": {"name": "r²SCAN on a slab", "program": "dft", "known_error": "In our r²SCAN tests, work functions were 0.2 eV too low on average and up to 0.7 (37 faces of 16 crystals), and five elements' mean surface energies within 21% of measurement; compounds' are untested."}, "notes": ["The surface stress is rough: in our test on one face of a metal, it went from 0.8 to 1.9 N/m with the mesh and the thickness.", "The cut breaks 25.6 Sc–Sc (3.32 to 3.52 Å) and 17.1 Sc–Ge (2.72 to 2.85 Å) bonds per nm², for the two new faces together.", "The slab's two sides differ, so its energy and stress are their means, and any pair of numbers is in the order of the terminations.", "The slab is bare and stoichiometric. A learned potential (PET-OMat) chose its cut and starting positions, from which r²SCAN relaxed it, with its middle held. A reconstruction may have been missed, and no other thickness was tried."], "structure": {"cell": {"a": 7.936, "c": 5.902}, "sites": [["Sc", "4d", "1/3", "2/3", 0], ["Sc", "6g", 0.2412, 0, 0.25], ["Ge", "6g", 0.6072, 0, 0.25]], "relaxed_in": "r²SCAN", "starting_structure": "a calculated one from the Materials Project", "slab": {"atoms": 32, "thickness_A": 13.7, "surface_cell": {"a": 5.9, "b": 7.94, "gamma": 90.0}}}, "values": {"mean_surface_energy_J_per_m2": 1.59, "work_function_eV": [3.26, 3.08], "mean_tensile_surface_stress_averaged_over_directions_N_per_m": 0.8, "outer_atoms_move_out_from_slab_middle_A": [{"Ge": -0.03, "Sc": 0.07}, {"Sc": -0.17}]}, "ground_state": {"method": "r²SCAN", "program": "dft", "energy_above_hull_meV_per_atom": 0, "magnetic_order": "none"}, "run_times": {"this_property": ["The learned potential PET-OMat, first guess at the structure, which DFT may not use (16 atoms): 13 s on 4 vCPUs (AMD EPYC).", "The learned potential PET-OMat, screening and relaxations of candidate slabs, 3 runs (at most 112 atoms): from 52 s (1 face) to 2.5 min (12 faces) on 16 vCPUs, summing to 4.6 min.", "r²SCAN relaxation in a fixed cell, 5 runs (cell with vacuum): from 57 s (32 atoms, 25 k-points, 4 steps) to 13 min (48 atoms, 20 k-points, 6 steps) on 16 vCPUs, summing to 27 min.", "r²SCAN single point, 8 runs: from 7 s (16 atoms, 539 k-points) to 4.0 min (48 atoms, 42 k-points, cell with vacuum) on 16 vCPUs, summing to 13 min.", "Together these used 12 vCPU-hours.", "These runs were for 5 cuts of its faces together."]}}